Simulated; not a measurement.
{"formula": "Sc2Pd4GaAl", "space_group": "P4/mmm", "property": "electric field gradients and quadrupole couplings", "method": {"name": "r²SCAN", "program": "our DFT code", "known_error": "In our tests on 74 crystals, 83 quadrupole couplings of various elements lay typically 10% from the measured ones, and within 25% four times in five, though small ones can be far off."}, "notes": ["The gradients are for atoms at rest. Vzz is the tensor's principal value of largest size. A coupling is the size of eQVzz/h, for the isotope's tabulated quadrupole moment Q (Stone, IAEA, INDC(NDS)-0833, 2021). A site's number counts its element's sites in the structure's order.", "The gradient at Pd is what is left of large parts that cancel. In our repeats of gradients over 0.3 × 10²¹ V/m² that passed our other checks, our DFT code's and VASP's sizes differed by over a quarter at 3 of 36 sites of Pd and 12 of 55 of Pt."], "caution": "Some of these results are doubtful; see the notes after them.", "structure": {"cell": {"a": 4.48, "c": 6.349}, "sites": [["Sc", "1a", 0, 0, 0], ["Sc", "1d", 0.5, 0.5, 0.5], ["Pd", "4i", 0, 0.5, 0.2466], ["Ga", "1b", 0, 0, 0.5], ["Al", "1c", 0.5, 0.5, 0]], "relaxed_in": "r²SCAN", "starting_structure": "a calculated one from the Open Quantum Materials Database"}, "values": {"sites": {"Sc1": {"Vzz_1e21_V_per_m2": 0.84, "asymmetry": 0.0, "isotope": "45Sc", "quadrupole_coupling_size_MHz": 4.46, "highest_NQR_line_MHz": 0.955}, "Sc2": {"Vzz_1e21_V_per_m2": -0.79, "asymmetry": 0.0, "isotope": "45Sc", "quadrupole_coupling_size_MHz": 4.23, "highest_NQR_line_MHz": 0.906}, "Pd": {"Vzz_1e21_V_per_m2": 0.02}, "Ga": {"Vzz_1e21_V_per_m2": 0.14, "asymmetry": 0.0, "isotope": "69Ga", "quadrupole_coupling_size_MHz": 0.567, "highest_NQR_line_MHz": 0.284}, "Al": {"Vzz_1e21_V_per_m2": -0.03}}}, "ground_state": {"method": "r²SCAN", "program": "our DFT code", "energy_above_hull_meV_per_atom": 1, "magnetic_order": "none"}, "notes_on_the_results": {"notes": ["At Al, a coarser mesh of k-points changes the gradient by 19%.", "By Löwdin's projections, Al's p orbital along the axis of Vzz holds 0.86 electrons, and the two across it 0.85 each on average. These counts move charge from anions to cations, so they compare only between sites with like neighbours, and to about 0.03 electron. In our tests an imbalance of under 0.2 electron followed the gradient poorly.", "At Sc1, Sc2, Pd and Ga, a coarser mesh of k-points may change the gradient by up to a quarter, or by 0.04 × 10²¹ V/m² where it is small.", "At Pd the asymmetry comes out as 0.81, and 105Pd's coupling and highest NQR line as 0.356 and 0.097 MHz. Only Vzz is given as a value, and it shows only that the gradient is near zero, since in a metal so small a one may be mostly the k-mesh's noise.", "At Al the asymmetry comes out as 0.00, with Vzz along c, and 27Al's coupling and highest NQR line as 0.12 and 0.036 MHz. Only Vzz is given as a value, and it shows only that the gradient is near zero, since in a metal so small a one may be mostly the k-mesh's noise.", "Where the asymmetry is near 1, Vzz's sign and axis say little."]}, "run_times": {"this_property": ["Our DFT code, r²SCAN single point with electric field gradients (8 atoms, 2,916 k-points): 12 s on 16 vCPUs (AMD EPYC).", "Our DFT code, r²SCAN single point with electric field gradients (8 atoms, 1,372 k-points): 24 s on 4 vCPUs (AMD EPYC).", "Our DFT code, r²SCAN single point (8 atoms, 720 k-points): 20 s on 4 vCPUs (AMD EPYC).", "Together these used 6.1 vCPU-minutes."]}}